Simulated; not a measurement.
{"material": "Sr3Al2Si2", "space_group": "Immm (71)", "method": "Plane-wave PAW DFT in our DFT code, on a perfect, fully ordered crystal, which may really be disordered, or stable only at another pressure or temperature. The main method, r²SCAN, relaxed it at 0 K within its space group, and searched its primitive cell for a lower electronic or magnetic state. Its Fermi surface is in r²SCAN, PBEsol, LAK (the meta-GGA of Lebeda, Aschebrock and Kümmel), HSE06 and r²SCAN with spin–orbit coupling, all from that structure and any moments, with no further search. Spin–orbit coupling is left out unless it's named. The interpolated bands were cut into sheets at a row of energies, for a thermal mean at 295 K, and Chambers's formula was summed over the electrons' semiclassical orbits on them, without magnetic breakdown. Except in any section on phonons, the scattering isn't calculated. Every state is assumed to have either the same mean free path λ or the same relaxation time, whose size then cancels from the weak-field Hall coefficient. The Hall tensors for assumed scattering in r²SCAN, PBEsol, LAK, HSE06 and r²SCAN with spin–orbit coupling, at 295 and 0 K, and any bands' parts of them, come instead from further runs, in which our own code summed the weak-field limit of Chambers's formula over the sheets' triangles, with no orbits. Those sheets were cut at the usual accuracy.", "definitions": "The Hall tensor R is that of E = (R B) × J, and is negative for electrons. Its mean is a third of its trace. The Hall density is 1/|eR|, from that mean, and counts the carriers only for a single round pocket. ρλ is the resistivity times an equal path, and its mean is that of the mean conductivity. The Hall mobility is the size of the mean R over the mean resistivity, so in an anisotropic metal it mixes directions. It's left out where the anisotropy is extreme, or puts it above the mobility for every choice of axes. The ballistic conductance is per area of the named plane. x lies along a, y in the plane of a and b, and z at right angles to both.", "tests": "Our tests, as shares of a Hall tensor's largest component (or of 0.5e-10 m³/C, if that is more), for assumed scattering: in the main method, finer meshes and sheets moved about 4,000 metals' tensors at 0 K by a median 0.3%, about one in 100 by over 10%, and the worst by 56%. Our own sum over the triangles stands in for the orbits where the usual sheets failed, where ρλ differs over tenfold between directions, or where the tensors at 0 and 295 K lie very far apart. In PBEsol, VASP with BoltzTraP2 repeated 131 cells of up to 8 atoms within a median 2.5% for equal paths and 5% for equal times, though a tenth were over about 20% off, and the worst 73%. The finer settings moved the mean transverse magnetoresistance at 100 T nm by a median 0.3% of itself and up to 20%, where it's over 0.001%. HSE06's k-mesh is twice as coarse as the others', and neither it nor the phonons' meshes were tested.", "lab_check": "Our Hall coefficients missed their lab check, which was fixed beforehand for equal paths. In 15 nonmagnetic compounds at room temperature, two of them silicides and none an aluminide, the main method's differed from the measured ones by a median 59%, with one sign wrong, and 5 of 14 elements' signs were wrong too. For equal times the compounds' differed by 57%, with no sign wrong. With the phonons' own scattering they differed by 39%, with no sign wrong, in the 14 that gave a value. Most of the measurements are of films or were read off figures, and three doubtful ones were left out. Other studies of three of our worst misses, which we looked for only afterwards, differ from those used by up to tenfold and lie nearer to ours, so these figures may overstate our errors up to twofold.", "series": ["Crystals in Immm with 2 Al, 2 Si and 1+2 X in the primitive cell: Hall coefficients", "Crystals in Immm with 2 Al, 1+2 Sr and 2 X in the primitive cell: Hall coefficients"], "doubts": ["Some of these results are doubtful; see the notes after them."], "with_the_phonons'_scattering": "Its phonons weren't calculated, so its stability is unchecked too.", "Hall_coefficient_at_295_K_for_assumed_scattering_1e-10_m3_C": {"r²SCAN": {"equal_mean_free_paths": {"field along a": 0.23, "field along b": -1.38, "field along c": 4.82, "mean": 1.22}, "equal_relaxation_times": {"field along a": 8.88, "field along b": 0.209, "field along c": 5.49, "mean": 4.86}}, "PBEsol": {"equal_mean_free_paths": {"field along a": -4.25, "field along b": -10.9, "field along c": 3.96, "mean": -3.75}, "equal_relaxation_times": {"field along a": 4.05, "field along b": -3.38, "field along c": 4.85, "mean": 1.84}}, "LAK": {"equal_mean_free_paths": {"field along a": -0.845, "field along b": 0.823, "field along c": 3.14, "mean": 1.04}, "equal_relaxation_times": {"field along a": 10.9, "field along b": 1.66, "field along c": 5.52, "mean": 6.04}}, "HSE06": {"equal_mean_free_paths": {"field along a": -2.2, "field along b": 0.694, "field along c": 3.76, "mean": 0.751}, "equal_relaxation_times": {"field along a": 6.83, "field along b": 0.753, "field along c": 4.98, "mean": 4.19}}, "r²SCAN with spin–orbit coupling": {"equal_mean_free_paths": {"field along a": 0.229, "field along b": -1.36, "field along c": 4.83, "mean": 1.23}, "equal_relaxation_times": {"field along a": 8.86, "field along b": 0.217, "field along c": 5.49, "mean": 4.86}}}, "its_mean_for_equal_paths": {"sign": "The methods disagree on its sign.", "range_across_methods_1e-10_m3_C": 4.98, "as_percent_of_their_mean_size": 310.0, "equal_times_give_the_opposite_sign_in": ["PBEsol"]}, "from_that_mean": {"r²SCAN": {"sign": "as of holes", "Hall_density_1e22_per_cm3": 5.1, "Hall_density_per_atom": 1.43, "Hall_mobility_for_each_nm_of_path_cm2_V_s": 0.282}, "LAK": {"sign": "as of holes", "Hall_density_1e22_per_cm3": 6.0, "Hall_density_per_atom": 1.68}, "HSE06": {"sign": "as of holes", "Hall_density_1e22_per_cm3": 8.31, "Hall_density_per_atom": 2.32, "Hall_mobility_for_each_nm_of_path_cm2_V_s": 0.173}, "r²SCAN with spin–orbit coupling": {"sign": "as of holes", "Hall_density_1e22_per_cm3": 5.06, "Hall_density_per_atom": 1.42, "Hall_mobility_for_each_nm_of_path_cm2_V_s": 0.284}}, "by_band_in_r²SCAN_for_equal_paths": {"about": "The bands near the Fermi level, upwards in energy, but for those with next to no part. Two that a screw axis sticks together on a face of the zone count as one.", "bands": [{"percent_of_the_conductivity": 47.0, "part_of_the_mean_Hall_coefficient_1e-10_m3_C": 2.38}, {"percent_of_the_conductivity": 53.0, "part_of_the_mean_Hall_coefficient_1e-10_m3_C": -1.15}]}, "magnetoresistance": {"about": "The rise of the resistivity in a field, in % and to no finer than 0.001, for equal paths. It depends only on the field times the path. A mean is over fields and currents along x, y and z. These values have no lab check.", "transverse_mean": {"r²SCAN": {"100 T nm": 0.55, "1000 T nm": 29.0}, "PBEsol": {"100 T nm": 0.72, "1000 T nm": 31.0}, "LAK": {"100 T nm": 0.55, "1000 T nm": 30.0}, "HSE06": {"100 T nm": 0.56, "1000 T nm": 30.0}, "r²SCAN with spin–orbit coupling": {"100 T nm": 0.55, "1000 T nm": 29.0}}, "longitudinal_mean": {"r²SCAN": {"100 T nm": 0.18, "1000 T nm": 7.4}, "PBEsol": {"100 T nm": 0.25, "1000 T nm": 6.6}, "LAK": {"100 T nm": 0.2, "1000 T nm": 8.2}, "HSE06": {"100 T nm": 0.2, "1000 T nm": 8.7}, "r²SCAN with spin–orbit coupling": {"100 T nm": 0.18, "1000 T nm": 7.4}}, "in_r²SCAN_at_100_T_nm": {"field along x": {"current along x": 0.007, "current along y": 0.026, "current along z": 0.79}, "field along y": {"current along x": 0.047, "current along y": 0.035, "current along z": 1.5}, "field along z": {"current along x": 0.23, "current along y": 0.66, "current along z": 0.51}}}, "Fermi_surface": {"r²SCAN": {"rho_lambda_1e-16_ohm_m2": {"along a": 24.4, "along b": 38.6, "along c": 440.0, "mean": 43.4}, "mean_speed_1e5_m_s": 4.84, "ballistic_conductance_1e15_S_m2": {"(001)": 0.0467, "(100)": 0.239, "(010)": 0.176, "(110)": 0.228, "(101)": 0.234, "(011)": 0.172, "(111)": 0.225}}, "PBEsol": {"rho_lambda_1e-16_ohm_m2": {"along a": 22.4, "along b": 37.3, "along c": 290.0, "mean": 40.0}, "mean_speed_1e5_m_s": 4.52, "ballistic_conductance_1e15_S_m2": {"(001)": 0.06, "(100)": 0.262, "(010)": 0.186, "(110)": 0.246, "(101)": 0.257, "(011)": 0.182, "(111)": 0.243}}, "LAK": {"rho_lambda_1e-16_ohm_m2": {"along a": 25.8, "along b": 36.9, "along c": 546.0, "mean": 44.3}, "mean_speed_1e5_m_s": 4.8, "ballistic_conductance_1e15_S_m2": {"(001)": 0.0404, "(100)": 0.23, "(010)": 0.182, "(110)": 0.222, "(101)": 0.224, "(011)": 0.177, "(111)": 0.219}}, "HSE06": {"rho_lambda_1e-16_ohm_m2": {"along a": 25.5, "along b": 36.4, "along c": 435.0, "mean": 43.5}, "mean_speed_1e5_m_s": 5.41, "ballistic_conductance_1e15_S_m2": {"(001)": 0.046, "(100)": 0.233, "(010)": 0.185, "(110)": 0.225, "(101)": 0.228, "(011)": 0.18, "(111)": 0.222}}, "r²SCAN with spin–orbit coupling": {"rho_lambda_1e-16_ohm_m2": {"along a": 24.4, "along b": 38.6, "along c": 440.0, "mean": 43.4}, "mean_speed_1e5_m_s": 4.84, "ballistic_conductance_1e15_S_m2": {"(001)": 0.0467, "(100)": 0.239, "(010)": 0.176, "(110)": 0.228, "(101)": 0.234, "(011)": 0.172, "(111)": 0.225}}}, "at_0_K": {"Hall_coefficient_1e-10_m3_C": {"r²SCAN": {"equal_mean_free_paths": {"field along a": 0.993, "field along b": 1.62, "field along c": 5.77, "mean": 2.79}, "equal_relaxation_times": {"field along a": 8.68, "field along b": 0.663, "field along c": 5.54, "mean": 4.96}}, "PBEsol": {"equal_mean_free_paths": {"field along a": -4.51, "field along b": -14.3, "field along c": 3.85, "mean": -4.99}, "equal_relaxation_times": {"field along a": 4.09, "field along b": -3.32, "field along c": 4.72, "mean": 1.83}}, "LAK": {"equal_mean_free_paths": {"field along a": 0.711, "field along b": 2.04, "field along c": 5.67, "mean": 2.81}, "equal_relaxation_times": {"field along a": 10.5, "field along b": 1.85, "field along c": 5.54, "mean": 5.95}}, "HSE06": {"equal_mean_free_paths": {"field along a": -0.759, "field along b": 1.95, "field along c": 5.65, "mean": 2.28}, "equal_relaxation_times": {"field along a": 6.64, "field along b": 0.948, "field along c": 5.06, "mean": 4.21}}, "r²SCAN with spin–orbit coupling": {"equal_mean_free_paths": {"field along a": 0.991, "field along b": 1.61, "field along c": 5.77, "mean": 2.79}, "equal_relaxation_times": {"field along a": 8.67, "field along b": 0.667, "field along c": 5.54, "mean": 4.96}}}, "largest_change_of_a_component_with_finer_meshes_and_sheets_in_r²SCAN": {"equal_mean_free_paths": {"1e-10_m3_C": 0.011, "percent_of_the_largest_component": 0.2}, "equal_relaxation_times": {"1e-10_m3_C": 0.025, "percent_of_the_largest_component": 0.3}}}, "copper_calculated_likewise": {"Hall_coefficient_at_295_K_1e-10_m3_C": {"with_the_phonons'_scattering": {"r²SCAN": -0.399, "PBEsol": -0.389, "RPBE": -0.477}, "equal_mean_free_paths": {"r²SCAN": -0.357, "PBEsol": -0.358, "LAK": -0.35, "HSE06": -0.375}, "equal_relaxation_times": {"r²SCAN": -0.452, "PBEsol": -0.453, "LAK": -0.444, "HSE06": -0.472}}, "transverse_magnetoresistance_at_100_T_nm_percent": {"r²SCAN": 0.027, "PBEsol": 0.027, "LAK": 0.027, "HSE06": 0.028}}, "structure_in_r²SCAN": {"conventional_cell": {"lengths_A": [4.2052, 4.8501, 19.1874], "angles_deg": [90.0, 90.0, 90.0]}, "primitive_vectors_A": [[-2.1026, 2.4251, 9.5937], [2.1026, -2.4251, 9.5937], [2.1026, 2.4251, -9.5937]], "fractional_sites": [["Sr", 0.0, 0.0, 0.0], ["Sr", 0.1849, 0.6849, 0.5], ["Sr", 0.8151, 0.3151, 0.5], ["Al", 0.4332, 0.4332, 0.0], ["Al", 0.5668, 0.5668, 0.0], ["Si", 0.3612, 0.8612, 0.5], ["Si", 0.6388, 0.1388, 0.5]]}, "notes_on_the_results": {"doubts": ["For a field along at least one axis, the Hall coefficient's sign depends on the scattering.", "In r²SCAN its ρλ differs 18-fold between directions, so a polycrystal's Hall coefficient can lie far from this mean.", "In LAK it conducts so poorly in some direction that the Hall components with the current or the Hall voltage along it, and so their mean, may be numerically unsure.", "In LAK the Hall tensor's terms change sharply with energy, which our row of energies may not resolve, so at 295 K it may be 10% off or more."]}, "run_times": ["r²SCAN relaxation of the crystal, with a search for lower electronic states, in our DFT code (7 atoms): 1,276 s on 32 vCPUs (AMD EPYC 9755).", "r²SCAN Fermi sheets at 295 K, with their orbits in a magnetic field, in our DFT code (7 atoms): 54 s on 16 vCPUs (Intel Xeon).", "r²SCAN Fermi sheets at 0 K, with their orbits in a magnetic field, in our DFT code, 2 runs (7 atoms): 76 to 109 s each on 16 vCPUs (AMD EPYC, Intel Xeon).", "PBEsol Fermi sheets at 295 K, with their orbits in a magnetic field, in our DFT code (7 atoms): 124 s on 16 vCPUs (Intel Xeon).", "PBEsol Fermi sheets at 0 K, with their orbits in a magnetic field, in our DFT code (7 atoms): 98 s on 16 vCPUs (Intel Xeon).", "LAK Fermi sheets at 295 K, with their orbits in a magnetic field, in our DFT code (7 atoms): 122 s on 16 vCPUs (Intel Xeon).", "LAK Fermi sheets at 0 K, with their orbits in a magnetic field, in our DFT code (7 atoms): 53 s on 16 vCPUs (AMD EPYC).", "HSE06 Fermi sheets at 295 K, with their orbits in a magnetic field, in our DFT code (7 atoms): 74 s on 16 vCPUs (AMD EPYC).", "HSE06 Fermi sheets at 0 K, with their orbits in a magnetic field, in our DFT code (7 atoms): 104 s on 16 vCPUs (AMD EPYC).", "r²SCAN with spin–orbit coupling Fermi sheets at 295 K, with their orbits in a magnetic field, in our DFT code (7 atoms): 297 s on 16 vCPUs (Intel Xeon).", "r²SCAN with spin–orbit coupling Fermi sheets at 0 K, with their orbits in a magnetic field, in our DFT code (7 atoms): 130 s on 16 vCPUs (AMD EPYC).", "r²SCAN Fermi sheets at 295 K, for the sum over their triangles, in our DFT code (7 atoms): 172 s on 16 vCPUs (Intel Xeon).", "PBEsol Fermi sheets at 295 K, for the sum over their triangles, in our DFT code (7 atoms): 156 s on 16 vCPUs (Intel Xeon).", "LAK Fermi sheets at 295 K, for the sum over their triangles, in our DFT code (7 atoms): 123 s on 16 vCPUs (AMD EPYC).", "HSE06 Fermi sheets at 295 K, for the sum over their triangles, in our DFT code (7 atoms): 145 s on 16 vCPUs (AMD EPYC).", "r²SCAN with spin–orbit coupling Fermi sheets at 295 K, for the sum over their triangles, in our DFT code (7 atoms): 638 s on 16 vCPUs (Intel Xeon).", "r²SCAN Fermi sheets at 0 K, for the sum over their triangles, in our DFT code (7 atoms): 180 s on 16 vCPUs (Intel Xeon)."]}